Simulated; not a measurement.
{"formula": "Ba4AuBi2As2", "space_group": "C2/m", "property": "relaxed structure and formation energy", "method": {"name": "r²SCAN+rVV10", "program": "dft"}, "notes": ["A learned potential took the relaxation's first steps, and DFT finished it. No distortion of lower symmetry was looked for, except any that an order of spins or orbitals brings, so the crystal may be unstable against one.", "The values with spin–orbit coupling rest on a further run, with no atom moved. All the others leave it out.", "The hull is built from a list of measured and predicted phases of these elements, in the same method. Most of those were relaxed by a learned potential and then loosely by DFT, which in a few left the potential's cell as it was.", "In our tests the cohesive energies of 22 transition metals missed by 0.4 eV per atom on average, and a compound carries its elements' errors in proportion.", "Without spin–orbit coupling, which lowers free atoms of Tl, Pb, Bi and Po, the cohesive energy is too high.", "The states at the Fermi level are averaged over about 0.1 eV.", "The formation energy is relative to bcc Ba, fcc Au, rhombohedral Bi and grey As.", "Our list of phases has no other structure of this formula, so none was compared."], "structure": {"cell": {"a": 13.019, "b": 9.099, "c": 5.36, "beta": 94.6}, "sites": [["Ba", "8j", 0.1414, 0.2359, 0.732], ["Au", "2a", 0, 0, 0], ["Bi", "4i", 0.4336, 0, 0.7562], ["As", "4i", 0.172, 0, 0.2421]], "relaxed_in": "r²SCAN+rVV10", "before_relaxation": {"source": "a calculated one from the Alexandria database", "space_group": "C2/m", "cell": {"a": 13.466, "b": 9.216, "c": 5.404, "beta": 94.62}, "sites": [["Ba", "8j", 0.1407, 0.237, 0.731], ["Au", "2a", 0, 0, 0], ["Bi", "4i", 0.4373, 0, 0.7502], ["As", "4i", 0.1716, 0, 0.2351]]}}, "values": {"formation_energy_eV_per_atom": -1.04, "energy_above_hull_meV_per_atom": 103, "cohesive_energy_eV_per_atom": 3.7, "band_gap_eV": 0.0, "states_at_fermi_level_per_eV_per_atom": 0.09, "unenhanced_sommerfeld_coefficient_mJ_per_K2_per_mol_of_atoms": 0.21, "density_g_per_cm3": 6.9, "volume_Å3_per_atom": 35.16, "magnetic_order": "none", "formation_energy_with_spin_orbit_eV_per_atom": -1.042, "band_gap_with_spin_orbit_eV": 0.0, "states_at_fermi_level_with_spin_orbit_per_eV_per_atom": 0.11, "dimensions_of_bonding": 3, "is_polar": false, "nearest_neighbours_Å": {"Au–As": 2.5, "Bi–Bi": 3.02, "Ba–Au": 3.24}, "neighbours": {"Ba": "1 Au at 3.24 Å, 3 As (1 at 3.41, 1 at 3.44 and 1 at 3.47 Å), 3 Bi (2 at 3.63 and 1 at 3.83 Å) and 2 Ba at 3.88 and 3.92 Å [1 more Bi at 4.36 Å]", "Au": "2 As at 2.50 Å (180° apart) and 4 Ba at 3.24 Å", "Bi": "2 Bi at 3.02 and 3.36 Å and 6 Ba (4 at 3.63 and 2 at 3.83 Å) [2 more Ba at 4.36 Å]", "As": "1 Au at 2.50 Å and 6 Ba (2 at 3.41, 2 at 3.44 and 2 at 3.47 Å)"}, "lowest_mixture_of_other_formulas": [{"formula": "BaAuAs", "space_group": "P6_3/mmc", "share_of_atoms": 0.333, "formation_energy_eV_per_atom": -1.08, "structure_is_from": "the Materials Project"}, {"formula": "Ba5As4", "space_group": "Cmce", "share_of_atoms": 0.25, "formation_energy_eV_per_atom": -1.375, "structure_is_by_analogy": true}, {"formula": "Ba11Bi10", "space_group": "Immm", "share_of_atoms": 0.224, "formation_energy_eV_per_atom": -1.142, "structure_is_by_analogy": true}, {"formula": "Ba2Bi3", "space_group": "Immm", "share_of_atoms": 0.192, "formation_energy_eV_per_atom": -0.952, "structure_is_from": "the Materials Project"}], "energy_above_that_mixture_meV_per_atom": 103}, "notes_on_the_results": {"notes": ["Through its 3 As, Ba shares edges with 3 Ba, and corners with 9 Ba (Ba–As–Ba 90 to 167°). That count leaves out Au and Bi.", "No moments survive from a start with parallel spins."], "on_the_method": {"known_error": "On compounds with a large volume per atom in our tests, it missed measured formation enthalpies by 0.06 eV per atom and volumes by 1.7% on average. Its competing phases and elements may have used any of our builds. Put on one zero, their energies agreed within 0.13 meV per atom in nine of ten, but about one magnetic run in fifty ended in another state."}}, "run_times": {"relaxation_and_ground_state": ["The learned potential PET-MAD, first guess at the structure, which DFT may not use (9 atoms): 11 s on 4 vCPUs (Intel Xeon).", "r²SCAN+rVV10 single point, 2 runs (9 atoms): 14 s (120 k-points, light settings) and 18 s (30 k-points, spin-polarised) on 4 vCPUs (Intel Xeon).", "r²SCAN+rVV10 single point (9 atoms, 120 k-points, spin-polarised, light settings): 5 s on 16 vCPUs (AMD EPYC).", "r²SCAN+rVV10 relaxation, 2 runs (9 atoms): 13 s (120 k-points, 8 steps) and 17 s (288 k-points, 6 steps) on 16 vCPUs (AMD EPYC).", "r²SCAN+rVV10 single point with band energies (9 atoms, 150 k-points, bands at 205 k-points): 20 s on 16 vCPUs (AMD EPYC).", "r²SCAN+rVV10 single point with density of states (9 atoms, 75 k-points, 600-point k-mesh for the density of states): 9 s on 16 vCPUs (AMD EPYC).", "r²SCAN+rVV10+SOC single point with density of states (9 atoms, 75 k-points, 600-point k-mesh for the density of states): 79 s on 16 vCPUs (Intel Xeon).", "Together these used 41 vCPU-minutes."]}}